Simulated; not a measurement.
{"formula": "SrCuPu2N4", "space_group": "Cmcm", "property": "magnetic ground state among collinear orders", "method": {"name": "r²SCAN", "program": "dft", "known_error": "On compounds of Ce, Yb and the actinides in our tests, it told rightly whether a magnet has a net moment or is an antiferromagnet in 29 of 41, and gave moments to 30 of 43 that have no magnetic order."}, "notes": ["The moments are spins alone, and a site's is that within a sphere whose radius is about 0.4 of its atom's shortest bond.", "A label such as N1 counts that element's sites, in the structure's order.", "The values with spin–orbit coupling rest on a further run, with no atom moved and the spins started along c. All the others leave it out. A small change in an actinide's spin doesn't show that the coupling matters little.", "The polarisation is averaged over about 0.1 eV.", "A partly filled 5f shell has several states in r²SCAN, and a calculation can end in one that is up to 0.1 eV per atom above the lowest, with another gap and another ranking of the magnetic orders. In our tests, r²SCAN's volumes for metals with moments on plutonium ran from 6% too small to 10% too large.", "The moments on plutonium are the spins alone, without the orbital moment, which opposes the spin and is usually as large or larger. The real moments on plutonium, and their order, may be quite different, and in many such metals they vanish.", "r²SCAN can give a metal moments that are too large, or that the real one lacks, and can choose the wrong order."], "caution": "Some of these results are doubtful; see the notes after them.", "structure": {"cell": {"a": 3.51, "b": 11.539, "c": 11.497}, "sites": [["Sr", "4c", 0, 0.0959, 0.25], ["Cu", "4c", 0, 0.8248, 0.25], ["Pu", "8f", 0, 0.3683, 0.0577], ["N", "4a", 0, 0, 0], ["N", "4c", 0, 0.4256, 0.25], ["N", "8f", 0, 0.2586, 0.6026]], "relaxed_in": "r²SCAN", "starting_structure": "a calculated one from the Alexandria database"}, "values": {"magnetic_order": "ferromagnetic", "kind_of_order_is_decided_in_this_method": false, "net_moment_μB_per_formula_unit": 7.0, "magnetisation_T": 0.7, "site_moments_μB": {"Cu": -0.18, "Pu": 3.43, "N1": -0.25, "N2": -0.21, "N3": -0.21}, "spin_polarisation_at_fermi_level_percent": 100, "whole_band_gap_of_the_insulating_spin_eV": 1.88, "with_spin_orbit": {"sizes_of_spin_moments_μB": {"Cu": 0.16, "Pu": 3.23, "N": 0.2}, "net_spin_moment_μB_per_formula_unit": 6.7}, "without_it_on_the_same_k_points": {"sizes_of_spin_moments_μB": {"Cu": 0.18, "Pu": 3.43, "N": 0.22}, "net_spin_moment_μB_per_formula_unit": 7.0}, "list_of_orders": [{"order": "parallel spins", "energy_meV_per_magnetic_atom": 0}, {"order": "spins opposed in all of the Pu–Pu pairs at 3.32 Å, none at 3.51 Å, none at 4.42 Å and all at 4.83 Å", "energy_meV_per_magnetic_atom": 7.7}, {"order": "spins opposed in none of the Pu–Pu pairs at 3.32 Å, none at 3.51 Å, all at 4.42 Å and none at 4.83 Å", "energy_meV_per_magnetic_atom": 18.7}, {"order": "spins opposed in none of the Pu–Pu pairs at 3.32 Å, half at 3.51 Å, none at 4.42 Å and none at 4.83 Å", "energy_meV_per_magnetic_atom": 42}, {"order": "spins opposed in none of the Pu–Pu pairs at 3.32 Å, 3/4 at 3.51 Å, all at 4.42 Å and all at 4.83 Å", "energy_meV_per_magnetic_atom": 100}]}, "ground_state": {"method": "r²SCAN", "program": "dft", "energy_above_hull_meV_per_atom": 3}, "notes_on_the_results": {"notes": ["By their coarse meshes of k-points, the list's energies can be several meV off.", "The magnetic order is undecided, since the lowest states are too close to rank with confidence. One of them has opposed spins and no net moment, and the values are for another. The pairs that N bridges at over 140° are Cu–N–Pu at 4.18 Å (175°), all opposed; and Pu–N–Pu at 4.42 Å (147°) and 4.83 Å (180°), all parallel.", "This is the lowest state found from 13 collinear starts. The list's distances and energies, per Pu, are from rougher runs with fewer k-points, on the structure relaxed from parallel spins. With the two compared states relaxed and with the full k-points, the best other state lies 2.8 meV per Pu higher. The list leaves out further states, from +28 up.", "It is a half-metal, with its gap in the minority spin. DFT can miss strong correlation in the 5f bands of plutonium, so the real states at the Fermi level may be quite different.", "Spin–orbit coupling takes the ground state's density of states at the Fermi level from 0.47 to 0.33 per eV per atom."]}}